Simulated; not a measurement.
{"material": "amorphous Sn₀.₇La₀.₃O₁.₈₅ on 4H-SiC", "family": "amorphous insulators on GaN and silicon carbide", "design": {"channel": "4H-SiC", "host": "Sn", "guest": "La", "share": 0.3, "nitrogen": 0}, "what": "one cell of amorphous Sn₀.₇La₀.₃O₁.₈₅", "formula": "La12Sn28O74", "method": "Quenched from the melt with the learned potential PET-MAD, which also gave the vibrations, and relaxed with its cell in r²SCAN (our DFT code). The gap with vibrations is from one snapshot, so its difference from the gap at rest is noisy. A gap is at Γ. It passes over one filled level for every 20 anions, and up to as many empty ones that are spread over fewer than ten atoms. The optical permittivity is from r²SCAN in VASP.", "check_against_measurements": {"summary": "Barriers for holes were compared with 18 photoemission values from three groups, mostly of simple oxides on GaN. A change of insulator within one group's values was 0.63 eV off, against 1.03 eV for predicting no change, but among the metal oxides alone it was hardly better than predicting no change. Barriers for electrons failed the same check (1.6 eV off, no better than no change), and oxynitrides, the interface's own dipole and the other properties are unchecked.", "properties": {"barrier for holes": {"bar": "missed, with an error in a change of 0.63 eV, where 0.5 was allowed and predicting no change gives 1.03", "least_change_taken_as_resolved": "0.65 eV"}}, "failed": {"barrier for electrons": "an error in a change of 1.63 eV, against a bar of 0.50 and 1.60 for predicting no change"}}, "known_limit": "Against 12 measured cases on GaN and SiC, ten of this method's conduction edges were within about 0.8 eV, as often high as low. MgO's was about 3 eV too low, and that of an oxide of Al and Ti 1.5 eV too high. So a change in the barrier for electrons between insulators was no better than predicting none.", "caveats": ["By our own rule, a cell is partly crystallised if its cations' strongest Bragg peak is over half a perfect crystal's. Glassy ones have 0.15 to 0.4 of it, and some lie between.", "The hybrid's gaps of these glasses can miss those of real films by about 2 eV either way. Silica's is 9.9 eV against a measured 8.9 (Afanas'ev and Stesmans, 2000), and MgO's barriers on GaN are 2.3 eV for holes and 0.1 for electrons, against a measured 1.2 and 2.8 (Supardan and colleagues, 2019)."], "quench_ps": 14.7, "partly_crystallised": false, "density_g_cm3": 6.0, "optical_permittivity_zz": 3.73, "gap_ev": {"r2scan": 2.193, "hse06": 3.189, "dielectric_dependent_pbe0": 4.089, "dielectric_dependent_pbe0_with_vibrations": 3.958}, "cations": {"La": {"anions_around": 6.833, "median_bond_angstrom": 2.474}, "Sn": {"anions_around": 5.536, "median_bond_angstrom": 2.052}}, "largest_force_left_ev_angstrom": 0.047, "structure_from_learned_potential": {"lattice_angstrom": [[11.937, 0.0, 0.0], [0.0, 11.937, 0.0], [0.0, 0.0, 11.937]], "sites_fractional": [["O", 0.7825, 0.7138, 0.4455], ["O", 0.4158, 0.4474, 0.3796], ["O", 0.3455, 0.2211, 0.4595], ["Sn", 0.0638, 0.6463, 0.7488], ["La", 0.4625, 0.9028, 0.6165], ["O", 0.9753, 0.0761, 0.2876], ["O", 0.4942, 0.3029, 0.5896], ["Sn", 0.1215, 0.1972, 0.949], ["Sn", 0.473, 0.3866, 0.2369], ["O", 0.7152, 0.7556, 0.7179], ["La", 0.0834, 0.3372, 0.6336], ["O", 0.1003, 0.8897, 0.3909], ["O", 0.6272, 0.451, 0.2075], ["La", 0.7484, 0.4351, 0.3539], ["Sn", 0.2206, 0.9811, 0.0667], ["La", 0.3169, 0.4858, 0.9978], ["Sn", 0.208, 0.2457, 0.3625], ["O", 0.6822, 0.1476, 0.4631], ["Sn", 0.3169, 0.97, 0.3708], ["O", 0.33, 0.2798, 0.2249], ["O", 0.331, 0.0333, 0.196], ["O", 0.9538, 0.9543, 0.7872], ["Sn", 0.8719, 0.0173, 0.9365], ["Sn", 0.1334, 0.8166, 0.5433], ["O", 0.2922, 0.1317, 0.9905], ["O", 0.2743, 0.3405, 0.6675], ["O", 0.6041, 0.5687, 0.7183], ["La", 0.9138, 0.6949, 0.0677], ["O", 0.1706, 0.7667, 0.7029], ["Sn", 0.6667, 0.6441, 0.5714], ["O", 0.1943, 0.0772, 0.3612], ["O", 0.5188, 0.0758, 0.6818], ["O", 0.8273, 0.2721, 0.2524], ["O", 0.1503, 0.4873, 0.0896], ["O", 0.0898, 0.2948, 0.256], ["Sn", 0.643, 0.0782, 0.7967], ["Sn", 0.9648, 0.2142, 0.1799], ["O", 0.1209, 0.8848, 0.166], ["O", 0.5572, 0.2562, 0.3182], ["O", 0.5427, 0.748, 0.5312], ["O", 0.4461, 0.3842, 0.8339], ["O", 0.5451, 0.0817, 0.1334], ["O", 0.8818, 0.8275, 0.2418], ["Sn", 0.0478, 0.4444, 0.9605], ["O", 0.6653, 0.9203, 0.2656], ["O", 0.9266, 0.7132, 0.81], ["O", 0.2567, 0.6264, 0.3063], ["O", 0.6012, 0.5057, 0.9711], ["O", 0.9729, 0.1451, 0.8825], ["O", 0.2002, 0.3958, 0.4465], ["Sn", 0.8542, 0.2534, 0.8061], ["Sn", 0.8568, 0.8436, 0.7079], ["O", 0.1007, 0.9775, 0.5957], ["O", 0.9222, 0.2125, 0.6519], ["Sn", 0.7312, 0.7697, 0.295], ["O", 0.3303, 0.8298, 0.2835], ["O", 0.297, 0.8573, 0.5044], ["O", 0.5375, 0.1828, 0.8858], ["O", 0.0915, 0.6817, 0.4461], ["La", 0.1079, 0.4989, 0.2857], ["Sn", 0.042, 0.0503, 0.4452], ["O", 0.621, 0.5359, 0.4522], ["La", 0.7859, 0.5468, 0.8244], ["O", 0.1316, 0.577, 0.8806], ["O", 0.1545, 0.9334, 0.9149], ["O", 0.7558, 0.638, 0.1862], ["O", 0.0914, 0.0948, 0.0851], ["O", 0.3829, 0.5416, 0.5887], ["O", 0.7017, 0.9398, 0.8957], ["O", 0.0486, 0.6692, 0.2052], ["O", 0.4335, 0.5353, 0.153], ["O", 0.3402, 0.871, 0.0343], ["Sn", 0.5162, 0.1863, 0.4714], ["Sn", 0.4042, 0.1665, 0.1163], ["Sn", 0.4489, 0.5229, 0.7386], ["Sn", 0.6321, 0.7841, 0.8805], ["O", 0.7485, 0.6924, 0.9472], ["O", 0.7483, 0.9813, 0.677], ["La", 0.4322, 0.6434, 0.3936], ["Sn", 0.9636, 0.9526, 0.1745], ["O", 0.3002, 0.9687, 0.7353], ["La", 0.7001, 0.1128, 0.2539], ["O", 0.188, 0.3457, 0.9147], ["La", 0.4926, 0.8811, 0.159], ["O", 0.9277, 0.507, 0.3904], ["O", 0.8862, 0.0174, 0.4871], ["O", 0.5466, 0.7409, 0.0262], ["La", 0.3138, 0.8021, 0.8601], ["Sn", 0.5819, 0.3418, 0.9321], ["O", 0.4637, 0.0241, 0.4345], ["Sn", 0.9346, 0.6266, 0.5051], ["O", 0.9304, 0.8893, 0.0197], ["O", 0.4984, 0.8344, 0.8004], ["O", 0.9624, 0.7769, 0.594], ["O", 0.8623, 0.0803, 0.1072], ["O", 0.907, 0.5246, 0.9843], ["O", 0.0402, 0.5424, 0.624], ["O", 0.7645, 0.1394, 0.9017], ["Sn", 0.1603, 0.7609, 0.2848], ["O", 0.9666, 0.3828, 0.8093], ["O", 0.7151, 0.2041, 0.7023], ["O", 0.736, 0.3588, 0.8699], ["Sn", 0.5982, 0.5978, 0.1169], ["Sn", 0.1313, 0.9959, 0.7608], ["La", 0.3718, 0.1966, 0.7592], ["O", 0.0019, 0.2958, 0.0377], ["O", 0.3686, 0.6111, 0.8503], ["O", 0.8136, 0.5685, 0.6123], ["Sn", 0.7975, 0.1161, 0.5826], ["O", 0.0816, 0.2084, 0.4827], ["O", 0.5654, 0.7113, 0.258], ["O", 0.1657, 0.1584, 0.7837], ["O", 0.474, 0.3166, 0.0676], ["Sn", 0.3549, 0.3854, 0.5255]]}, "structure_after_r2scan": {"lattice_angstrom": [[11.841, -0.021, -0.015], [-0.021, 12.172, 0.145], [-0.015, 0.145, 11.858]], "sites_fractional": [["O", 0.7854, 0.7189, 0.4459], ["O", 0.4209, 0.4461, 0.3775], ["O", 0.3442, 0.223, 0.4605], ["Sn", 0.0646, 0.6434, 0.7492], ["La", 0.4646, 0.9036, 0.6132], ["O", 0.9756, 0.0738, 0.2887], ["O", 0.4962, 0.2985, 0.588], ["Sn", 0.1198, 0.1961, 0.9471], ["Sn", 0.4741, 0.3858, 0.2341], ["O", 0.7156, 0.7597, 0.7191], ["La", 0.0811, 0.3405, 0.6296], ["O", 0.1009, 0.8938, 0.3916], ["O", 0.6285, 0.4546, 0.2075], ["La", 0.7502, 0.4314, 0.3538], ["Sn", 0.2221, 0.9838, 0.0667], ["La", 0.3132, 0.4825, 0.9937], ["Sn", 0.2065, 0.2462, 0.3621], ["O", 0.6796, 0.1434, 0.4655], ["Sn", 0.3149, 0.9701, 0.3682], ["O", 0.3305, 0.2778, 0.2239], ["O", 0.3319, 0.0331, 0.197], ["O", 0.954, 0.9534, 0.7902], ["Sn", 0.8705, 0.0186, 0.938], ["Sn", 0.1329, 0.8202, 0.5455], ["O", 0.2947, 0.134, 0.991], ["O", 0.2727, 0.3392, 0.6654], ["O", 0.6044, 0.5703, 0.7162], ["La", 0.9174, 0.6966, 0.0629], ["O", 0.1732, 0.7609, 0.7028], ["Sn", 0.669, 0.6474, 0.5702], ["O", 0.196, 0.0802, 0.3646], ["O", 0.5138, 0.0726, 0.6876], ["O", 0.8254, 0.2672, 0.2529], ["O", 0.1473, 0.4797, 0.0902], ["O", 0.0864, 0.2956, 0.2554], ["Sn", 0.6393, 0.0793, 0.801], ["Sn", 0.9638, 0.2109, 0.1807], ["O", 0.1227, 0.8878, 0.1685], ["O", 0.5579, 0.256, 0.3161], ["O", 0.5411, 0.7471, 0.5308], ["O", 0.4461, 0.3874, 0.8312], ["O", 0.5457, 0.0818, 0.1348], ["O", 0.8877, 0.8225, 0.2433], ["Sn", 0.0431, 0.4387, 0.9605], ["O", 0.6697, 0.9159, 0.2639], ["O", 0.9314, 0.714, 0.8142], ["O", 0.2569, 0.6281, 0.3074], ["O", 0.6054, 0.5049, 0.9684], ["O", 0.9717, 0.1436, 0.8786], ["O", 0.2006, 0.3947, 0.4427], ["Sn", 0.8512, 0.2535, 0.8053], ["Sn", 0.8596, 0.844, 0.7098], ["O", 0.1, 0.9768, 0.5982], ["O", 0.9177, 0.2189, 0.6491], ["Sn", 0.7337, 0.7666, 0.2911], ["O", 0.3302, 0.8308, 0.2862], ["O", 0.2969, 0.8628, 0.5069], ["O", 0.5367, 0.1876, 0.8864], ["O", 0.0918, 0.6888, 0.4457], ["La", 0.1088, 0.5009, 0.2843], ["Sn", 0.0432, 0.0517, 0.4476], ["O", 0.6297, 0.54, 0.4513], ["La", 0.7832, 0.5475, 0.8287], ["O", 0.1303, 0.5685, 0.88], ["O", 0.1529, 0.9338, 0.9188], ["O", 0.7578, 0.6406, 0.182], ["O", 0.0923, 0.0953, 0.0852], ["O", 0.385, 0.5365, 0.585], ["O", 0.6927, 0.9413, 0.9029], ["O", 0.0555, 0.6706, 0.1999], ["O", 0.433, 0.5315, 0.1464], ["O", 0.3431, 0.8777, 0.0329], ["Sn", 0.514, 0.1858, 0.4692], ["Sn", 0.4055, 0.1674, 0.1183], ["Sn", 0.4483, 0.5268, 0.7374], ["Sn", 0.632, 0.7865, 0.8797], ["O", 0.7466, 0.6925, 0.948], ["O", 0.7489, 0.9827, 0.6832], ["La", 0.4353, 0.64, 0.3914], ["Sn", 0.9638, 0.9515, 0.1779], ["O", 0.2985, 0.9602, 0.7372], ["La", 0.6992, 0.1083, 0.2576], ["O", 0.1844, 0.343, 0.9138], ["La", 0.4948, 0.8809, 0.158], ["O", 0.9275, 0.5116, 0.3924], ["O", 0.8862, 0.0204, 0.4914], ["O", 0.5429, 0.7398, 0.0239], ["La", 0.3138, 0.8012, 0.8628], ["Sn", 0.5809, 0.3438, 0.931], ["O", 0.462, 0.0276, 0.4313], ["Sn", 0.9348, 0.631, 0.5046], ["O", 0.9272, 0.8915, 0.0226], ["O", 0.496, 0.8278, 0.7953], ["O", 0.9626, 0.7794, 0.5941], ["O", 0.8615, 0.0779, 0.1088], ["O", 0.9069, 0.5242, 0.9892], ["O", 0.0424, 0.5455, 0.6221], ["O", 0.7625, 0.1386, 0.9042], ["Sn", 0.1602, 0.7622, 0.2876], ["O", 0.9632, 0.382, 0.8087], ["O", 0.7116, 0.2016, 0.7025], ["O", 0.7354, 0.3582, 0.8679], ["Sn", 0.599, 0.5982, 0.1122], ["Sn", 0.132, 0.9957, 0.7632], ["La", 0.3722, 0.1982, 0.7596], ["O", 0.9959, 0.2904, 0.0342], ["O", 0.3646, 0.6109, 0.8462], ["O", 0.8167, 0.5773, 0.6181], ["Sn", 0.7966, 0.1153, 0.5862], ["O", 0.0805, 0.2079, 0.4835], ["O", 0.567, 0.7108, 0.2544], ["O", 0.1683, 0.1542, 0.7846], ["O", 0.4781, 0.3151, 0.0685], ["Sn", 0.3571, 0.3835, 0.5237]]}, "run_times": ["r²SCAN and HSE06 on the channel's crystal in our DFT code (8 atoms): 8 s on 16 vCPUs (Intel Xeon).", "melt, quench and vibrations of the glass with PET-MAD, 6 runs (114 atoms): 973 to 2,774 s each on 4 vCPUs (AMD EPYC, Intel Xeon).", "r²SCAN relaxation of the glass in our DFT code, 6 runs (114 atoms): 178 to 932 s each on 16 vCPUs (AMD EPYC, Intel Xeon).", "levels of the glass in our DFT code, once with HSE06 and twice with dielectric-dependent PBE0, 6 runs (114 atoms): 423 to 770 s each on 16 vCPUs (AMD EPYC, Intel Xeon).", "melt and quench of the insulator on the channel with PET-MAD, 10 runs (277 atoms): 722 to 1,480 s each on 16 vCPUs (AMD EPYC, Intel Xeon).", "r²SCAN relaxation of the stack in our DFT code, 10 runs (373 atoms): 192 to 1,223 s each on 16 vCPUs (AMD EPYC, Intel Xeon)."]}